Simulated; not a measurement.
{"formula": "Zr3Br4Cl2", "space_group": "P3m1", "property": "effective masses", "method": {"name": "r²SCAN+rVV10 without spin–orbit coupling or phonons, as the bare bands' conductivity masses, averaged over each edge's carriers at 300 K", "program": "The DFT code and BoltzTraP2 26.3.1", "known_error": "In our tests against HSE06 with spin–orbit coupling, r²SCAN's mean masses were 8% off for the electrons of 12 semiconductors and 13% off for the holes of nine, which were mostly too light."}, "notes": ["A carrier's mass is the harmonic mean over directions.", "The distance to the next band is the least at one k-point, among the states within 0.1 eV of the edge.", "Values are capped at 50 mₑ. A heavier mass is only rough, and the interpolation's noise can make it far too light.", "Coordinates of k are in the reciprocal axes of the conventional cell."], "caution": "The crystal's structure or ground state is in some doubt; see the notes after the results.", "values": {"electron_mass_mₑ": 0.76, "electron_masses_by_direction_mₑ": {"in the ab plane": 0.72, "along c": 0.84}, "electron_density_of_states_mass_mₑ": 2.4, "effective_density_of_conduction_states_at_300_K_per_cm3": 9e+19, "conduction_bottom_at": "near k = (0.13, 0.13, 0)", "distance_to_the_next_conduction_band_eV": 0.04, "hole_mass_mₑ": 0.7, "hole_masses_by_direction_mₑ": {"in the ab plane": 0.47, "along c": "over 50"}, "hole_density_of_states_mass_mₑ": 1.6, "effective_density_of_valence_states_at_300_K_per_cm3": 5e+19, "valence_top_at": "H", "distance_to_the_next_valence_band_eV": 0.05}, "structure": {"cell": {"a": 3.487, "c": 20.779}, "sites": [["Zr", "1a", 0, 0, 0], ["Zr", "1a", 0, 0, 0.3449], ["Zr", "1b", "1/3", "2/3", 0.6658], ["Br", "1a", 0, 0, 0.5768], ["Br", "1a", 0, 0, 0.7548], ["Br", "1b", "1/3", "2/3", 0.089], ["Br", "1b", "1/3", "2/3", 0.911], ["Cl", "1b", "1/3", "2/3", 0.2643], ["Cl", "1b", "1/3", "2/3", 0.4255]], "relaxed_in": "r²SCAN+rVV10", "starting_structure": "a calculated one from the Alexandria database"}, "ground_state": {"method": "r²SCAN+rVV10", "program": "dft", "energy_above_hull_meV_per_atom": 15, "magnetic_order": "none"}, "notes_on_the_results": {"notes": ["Holes, whose edge lies at H: 0.47 mₑ in the ab plane and 760 along c, with a harmonic mean of 0.70. Their density-of-states mass, with all bands and valleys, is 1.59 mₑ. At the edge's own wavevector, the next band lies 0.06 eV lower. Among the states within 0.1 eV of the edge, that vertical distance falls to about 0.05 eV.", "The remaining notes are on the crystal's structure and ground state.", "At its size, the gap in r²SCAN+rVV10 is typically 20 to 40% too narrow, by our tests, and can be under half the real one."]}, "run_times": {"this_property": ["r²SCAN+rVV10 single point with band energies, 2 runs (9 atoms, 144 k-points): 7 s (bands at 38 k-points) and 17 s (bands at 1 k-point) on 4 vCPUs.", "r²SCAN+rVV10 single point with band energies, 5 runs (9 atoms, 144 k-points): from 8 s (bands at 173 k-points) to 14 s (bands at 320 k-points) on 16 vCPUs, summing to 59 s.", "BoltzTraP2, band interpolation and Boltzmann transport (9 atoms, 7 bands, 562 irreducible k-points): 37 s on 4 vCPUs (AMD EPYC).", "Together these used 20 vCPU-minutes."]}}